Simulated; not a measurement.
{"formula": "Cu2InAlSe2S2", "space_group": "C2", "property": "spin–orbit splittings at the band edges", "method": {"name": "r²SCAN with spin–orbit coupling", "program": "dft", "known_error": "In our tests on 11 semiconductors with no atom heavier than tellurium, r²SCAN's split-off energies were typically 5% under the measured ones (in Carrier and Wei, arXiv:cond-mat/0403409), while its gaps are usually too narrow, and its spin splittings have had only one test against measurement (Sakano et al., arXiv:1205.3005)."}, "notes": ["The bands, and so the gap, were made self-consistent with spin–orbit coupling, with no atom moved.", "The remaining notes are on the crystal's structure and ground state.", "r²SCAN puts Cu's and Ag's filled d levels too high, so such a compound's gap is typically 0.6 to 1.1 eV too narrow, and can close."], "caution": "Some of these results are doubtful; see the notes after them.", "structure": {"cell": {"a": 7.822, "b": 11.091, "c": 5.544, "beta": 134.79}, "sites": [["Cu", "2a", 0, 0, 0], ["Cu", "2b", 0, 0.7211, 0.5], ["In", "2a", 0, 0.4868, 0], ["Al", "2b", 0, 0.2294, 0.5], ["Se", "4c", 0.2315, 0.8518, 0.9993], ["S", "4c", 0.2331, 0.1162, 0.4779]], "relaxed_in": "r²SCAN", "starting_structure": "a calculated one from the Open Quantum Materials Database"}, "values": {"r²SCAN_gap_without_the_coupling_eV": 0.93, "r²SCAN_gap_with_the_coupling_eV": 0.92, "valence_top_at": "Γ", "conduction_bottom_at": "Γ", "valence_spin_splitting_meV": 1, "valence_spin_splitting_coefficient_α_eV_Å": 0.06, "conduction_spin_splitting_meV": 1, "conduction_spin_splitting_coefficient_α_eV_Å": 0.12}, "ground_state": {"method": "r²SCAN", "program": "dft", "energy_above_hull_meV_per_atom": 45, "magnetic_order": "none"}, "notes_on_the_results": {"notes": ["r²SCAN's gap with the coupling, 0.92 eV, is well under HSE06's with spin–orbit coupling, 1.73, which can make the spin splittings many times too large.", "Without the coupling, the valence edge at Γ has three levels within 85 meV. With it, the second pair of levels there lies 18 meV lower than the first, and the third 95 meV lower. The closest fit to one threefold level has a split-off energy of 29 meV. That doesn't count as a value, since unrelated levels can fit so small an energy by chance.", "Without the coupling, the conduction edge isn't a threefold level that lies clear of the other bands, so it gets no split-off energy.", "Spins at the valence edge: the band's two branches lie 1.3 meV apart. The edge lies 0.012 Å⁻¹ from Γ, where time reversal makes them meet, and under 1 meV higher than the band there. Near Γ they part by 2αk, with a linear coefficient α of 0.06 eV Å roughly along [1 0 3] and next to nothing across it. The spins keep mostly to one axis, roughly along [1 0 −3]. Their component along it makes up 93% of their squared length, with each direction of k weighted by its splitting squared. But the spin–orbit field that splits the branches keeps less to one axis than the spins do, since they follow it more fully along some axes than along others. The field's share, which is the largest α² over the sum of α² along α's three principal axes, is 88%, and counts as the overall share.", "Spins at the conduction edge: the band's two branches lie within 1 meV of each other. Near Γ they part by 2αk, with a linear coefficient α of 0.12 eV Å roughly along [1 0 2], 0.06 roughly along [3 0 −1], and next to nothing at right angles to both. The spins circle round the point at right angles to k, in Rashba's pattern. Their component along any one axis makes up at most 81% of their squared length, with each direction of k weighted by its splitting squared."]}, "run_times": {"this_property": ["r²SCAN+SOC single point with band energies (8 atoms, 96 k-points, with a search for the band edges): 2.4 min on 16 vCPUs (AMD EPYC)."]}}